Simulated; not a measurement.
{"material": "amorphous Hf₅₂Sc₂₄Si₁₇Al₇ oxynitride with 50% N", "nominal_atomic_percent": {"Al": 2.83, "Hf": 21.0, "N": 29.81, "O": 29.81, "Sc": 9.69, "Si": 6.87}, "how_its_cells_were_made": "The learned potential PET-MAD-S 1.6 cooled 6 melts of about 102 atoms (starting temperature 4300 to 4500 K) at 94 to 300 K/ps, with its pressure corrected to DFT's, to 45% of their starting temperature, and then to 300 K in a few ps. VASP, in r²SCAN+rVV10 without spin, then relaxed each glass's atoms and volume at 0 K. Springs kept the hot anions from pairing. So fast a quench leaves more disorder than a real glass has, and the composition may really crystallise or unmix.", "cell": "Number 4 of 6. One cell's values scatter about the glass's.", "atoms_in_the_cell": {"Al": 3, "Hf": 20, "N": 29, "O": 30, "Sc": 10, "Si": 7}, "structure": {"method": "A learned potential's quench, last relaxed in r²SCAN+rVV10 by our DFT code.", "cubic_cell_side_angstrom": 10.705, "positions_angstrom": {"Al": [[1.95, 10.66, 6.9], [9.73, 9.82, 5.97], [5.82, 4.31, 3.92]], "Hf": [[2.68, 5.13, 0.83], [3.44, 7.1, 4.02], [2.21, 2.88, 8.6], [10.68, 3.96, 0.23], [0.94, 7.61, 5.8], [9.3, 8.42, 3.22], [7.86, 2.72, 0.5], [5.9, 5.02, 0.69], [4.32, 10.47, 9.4], [5.32, 7.97, 6.88], [4.53, 1.19, 5.71], [6.57, 1.71, 3.07], [0.38, 8.29, 8.9], [9.79, 1.81, 3.5], [3.02, 8.15, 0.87], [7.77, 3.31, 6.21], [0.58, 5.92, 2.87], [3.09, 6.39, 8.6], [9.43, 10.53, 0.64], [7.94, 5.65, 8.72]], "N": [[2.79, 10.24, 0.2], [4.22, 6.4, 0.08], [7.27, 4.88, 4.9], [5.82, 9.99, 6.11], [6.75, 3.89, 2.27], [4.54, 8.01, 8.77], [8.5, 10.4, 7.18], [1.21, 3.99, 6.82], [9.17, 5.03, 7.06], [8.63, 4.57, 10.47], [1.65, 5.84, 4.81], [9.4, 7.23, 9.12], [6.11, 3.45, 10.19], [7.15, 7.32, 7.34], [6.36, 1.75, 6.93], [5.71, 1.32, 1.13], [4.01, 1.86, 9.57], [0.57, 9.44, 6.96], [9.16, 6.43, 3.0], [10.01, 9.91, 9.52], [5.07, 2.6, 4.27], [2.7, 1.02, 2.41], [0.22, 5.84, 0.85], [10.42, 3.86, 4.17], [8.1, 2.22, 4.37], [6.84, 6.75, 10.36], [4.14, 3.75, 1.19], [2.53, 6.66, 2.23], [8.88, 8.74, 1.28]], "O": [[9.52, 2.47, 6.89], [7.68, 9.2, 4.17], [9.6, 3.1, 1.75], [2.63, 0.43, 5.29], [3.7, 2.53, 6.91], [6.68, 4.39, 7.65], [9.61, 8.04, 5.49], [10.66, 3.28, 8.94], [1.36, 2.04, 10.7], [3.79, 4.53, 8.15], [8.75, 1.43, 10.04], [0.43, 0.16, 1.67], [1.27, 1.24, 7.9], [8.34, 1.04, 2.03], [3.37, 9.01, 2.77], [0.61, 8.2, 3.48], [2.39, 3.32, 4.7], [10.31, 10.69, 4.44], [1.42, 6.91, 7.61], [4.39, 5.28, 4.14], [6.36, 10.25, 8.72], [5.04, 8.92, 0.44], [3.94, 6.51, 6.57], [5.55, 10.62, 3.6], [1.92, 4.65, 9.75], [2.56, 8.52, 5.18], [5.34, 7.99, 4.54], [3.52, 10.4, 7.65], [1.87, 7.55, 10.05], [1.56, 4.02, 2.11]], "Sc": [[4.37, 10.57, 1.85], [9.96, 0.97, 8.4], [9.07, 6.73, 0.59], [3.15, 2.93, 2.94], [1.81, 10.06, 3.74], [8.57, 4.48, 3.29], [3.5, 4.5, 6.02], [8.13, 8.84, 8.74], [5.33, 3.08, 8.24], [8.26, 6.46, 5.78]], "Si": [[5.37, 7.56, 10.2], [1.83, 0.77, 0.93], [6.86, 0.15, 7.21], [6.15, 9.41, 4.54], [10.34, 3.84, 7.41], [1.06, 4.19, 5.11], [4.84, 2.49, 0.23]]}}, "density": {"method": "The volume that VASP's r²SCAN+rVV10 gave after the learned potential's quench.", "known_error": "It was 4% from the measured density (root mean square) in 45 oxide glasses and dense films.", "g_per_cm3": 7.02}, "thermal_conductivity": {"method": "Calculated by the harmonic theory of Allen and Feldman, in r²SCAN+rVV10 without spin, by our plane-wave PAW DFT code. That relaxed the cell's atoms again at its volume, to 0.003 eV/Å, and found its force constants by perturbation theory, at 500 eV and Γ. They were interpolated to 4×4×4 wavevectors, with the long-ranged forces of the Born charges. A mode's diffusivity sums its couplings to the others by the heat flux, and we gave that sum's delta function a Gaussian's standard deviation of 1.2 meV, which is four spacings of the lower half of the modes. The modes have Bose–Einstein statistics, and the structure is frozen at every temperature. Anharmonicity, the long free paths of sound waves, any electrons' heat and a film's interfaces are left out.", "known_error": "It usually reads low, and it failed its check on films. For about 55 bulk oxide glasses at room temperature, it gave a median 0.8 of the measured value, and 0.65 to 1.1 for eight in ten. About a quarter of those were measured as diffusivities, which we multiplied by our own heat capacities. For 19 oxide and nitride films the median was 0.8 too, but that range was 0.5 to 1.6, and it predicted the changes between one laboratory's films no better than assuming none. In–Zn and In–Ga–Zn oxides read 0.45 to 0.75, and no oxide of Hf or Zr could be checked. Other temperatures are nearly unchecked, and the cold values can be much lower still, as Si₃N₄'s was at 100 K.", "at_300_k_w_per_m_k": 0.764, "along_x_y_and_z_at_300_k_w_per_m_k": [0.752, 0.766, 0.775], "by_temperature_w_per_m_k": {"100 K": 0.354, "150 K": 0.503, "200 K": 0.617, "250 K": 0.702, "300 K": 0.764, "400 K": 0.844, "500 K": 0.89, "600 K": 0.918}}, "dielectric_response": {"method": "Perturbation theory in r²SCAN+rVV10 by our DFT code, on a shifted 2×2×2 mesh, with the ions' part from the harmonic modes at Γ. One soft mode can dominate that part in a cell.", "known_error": "These weren't themselves checked against measurements. In 356 oxide cells both constants were a median 2% above those of a method in VASP, whose static constant erred by about 25% against measured oxides. That one was 1.6 to 1.8 times too high for five of nine films with much La or Zr, and only 0.4 to 0.6 of the four highest measured constants, those of Nb₂O₅, SrTa₂O₆, LaLuO₃ and a bismuth borate.", "electronic_dielectric_constant": 5.22, "static_dielectric_constant": 20.0, "mean_born_charges_e": {"Al": 2.85, "Hf": 4.66, "N": -2.99, "O": -2.5, "Sc": 3.7, "Si": 3.3}}, "notes_on_the_results": {"remarks": ["1 of the 6 melts showed Bragg peaks at first, and ended amorphous only when cooled again, faster."]}, "run_times": ["r²SCAN+rVV10 relaxation, perturbation theory with a field and Allen–Feldman sums in our DFT code (99 atoms): 772 s on 16 vCPUs (AMD EPYC)."]}